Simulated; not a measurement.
{"formula": "TlSbS2", "space_group": "P-1", "property": "relaxed structure and ground state", "method": {"name": "PBEsol", "program": "VASP 6.6.1", "in_general": "The crystal is relaxed with density functional theory in VASP, a plane-wave PAW code, using PBEsol, a GGA functional, with spin. DFT starts from a learned potential's guess (PET-MAD or PET-OMat) where that lies near the starting structure, and from the starting structure too where the guess goes far. A few collinear magnetic orders are tried wherever a moment survives, and the relaxation keeps the starting symmetry unless such an order lowers it. All this is at 0 K, for perfectly ordered crystals, without zero-point energy, spin–orbit coupling, a Hubbard U or long-range dispersion forces. VASP gives the energies, forces and stresses, and our own optimiser moves the atoms and the cell, with the stress corrected for the finite cutoff.", "caveats": ["Spin–orbit coupling, which is left out, may narrow this gap. In our tests on 202 insulators with thallium, pooled over methods from PBE and r²SCAN to hybrids and G₀W₀, it took 0.15 eV off the gap in the median, and up to 1.0."]}, "structure": {"cell": {"a": 6.058, "b": 6.28, "c": 11.689, "alpha": 102.54, "beta": 96.73, "gamma": 104.95}, "sites": [["Tl", "2i", 0.064, 0.305, 0.1653], ["Tl", "2i", 0.3998, 0.7185, 0.5819], ["Sb", "2i", 0.107, 0.2242, 0.6582], ["Sb", "2i", 0.4537, 0.7831, 0.0904], ["S", "2i", 0.0839, 0.1841, 0.4067], ["S", "2i", 0.1362, 0.2252, 0.8847], ["S", "2i", 0.4808, 0.8038, 0.8602], ["S", "2i", 0.4808, 0.7785, 0.3256]], "relaxed_in": "PBEsol", "starting_structure": "a measured one from the Crystallography Open Database", "before_relaxation": {"space_group": "P-1", "cell": {"a": 6.123, "b": 6.293, "c": 11.838, "alpha": 101.34, "beta": 98.39, "gamma": 103.21}, "sites": [["Tl", "2i", 0.0616, 0.3084, 0.1619], ["Tl", "2i", 0.3944, 0.7154, 0.582], ["Sb", "2i", 0.0961, 0.2163, 0.6583], ["Sb", "2i", 0.4641, 0.7844, 0.093], ["S", "2i", 0.088, 0.18, 0.4044], ["S", "2i", 0.132, 0.221, 0.8806], ["S", "2i", 0.485, 0.811, 0.8603], ["S", "2i", 0.499, 0.778, 0.3231]]}}, "values": {"volume_Å3_per_atom": 25.77, "density_g_per_cm3": 6.29, "formation_energy_eV_per_atom": -0.325, "band_gap_eV": 1.0, "least_direct_gap_eV": 1.01, "magnetic_order": "none"}, "measured": ["Measured at an unlisted temperature: a = 6.123 Å, b = 6.293 Å, c = 11.838 Å, α = 101.34°, β = 98.39° and γ = 103.21° (Rey et al., Acta Crystallographica C, 1983; COD 9007704). The relaxed volume is 3.4% smaller. In the measured cell, the relaxed fractional coordinates put every atom within 0.12 Å of its measured place."], "notes_on_the_results": {"notes": ["Relaxed TlSbS₂: space group P-1, 16 atoms in the primitive cell, 25.77 Å³ per atom, 6.29 g/cm³", "Neighbours: Tl1 has 7 S at 3.04 to 3.60 Å and 2 Sb at 3.65 and 3.67 Å. Tl2 has 6 S at 2.97 to 3.45 Å, 1 Sb at 3.51 Å and 1 Tl at 3.56 Å [1 more S at 3.73 Å]. Sb1 has 4 S at 2.43 to 2.88 Å and 2 Tl at 3.51 and 3.67 Å [SbS₄, with angles of 84 to 175°]. Sb2 has 4 S (1 at 2.45, 1 at 2.48 and 2 at 2.74 Å) and 1 Tl at 3.65 Å [SbS₄, all to one side, with angles of 86 to 173°]. S1 has 2 Sb at 2.43 and 2.88 Å and 4 Tl at 3.01 to 3.45 Å. S2 and S4 have 2 Sb at 2.48 to 2.74 Å and 3 Tl at 2.97 to 3.60 Å. S3 has 2 Sb at 2.45 and 2.74 Å (93° apart) and 3 Tl (1 at 3.04, 1 at 3.14 and 1 at 3.16 Å). The shortest Sb–Sb distance is 3.74 Å.", "DFT ends in this structure both from the starting structure and from a learned potential's guess.", "Formation energy: −0.325 eV per atom, from hcp Tl (space group P6_3/mmc), rhombohedral Sb (space group R-3m) and orthorhombic S₈ (space group Fddd).", "Magnetism: no moments survive from a start with parallel spins.", "Band gap (PBEsol): 1.00 eV, indirect, from a point near k = (−0.45, 0.12, 0.14) to a point near k = (−0.46, 0.05, 0.18). At their nearest, the two edges' k-points lie 0.08 Å⁻¹ apart. The least direct gap is 1.01 eV, at a point near k = (−0.45, 0.09, 0.15). Spin–orbit coupling, which is left out, may narrow this gap. In our tests on 202 insulators with thallium, pooled over methods from PBE and r²SCAN to hybrids and G₀W₀, it took 0.15 eV off the gap in the median, and up to 1.0. Here k is in the reciprocal axes of the conventional cell."]}, "run_times": {"this_calculation": ["VASP, PBEsol single point, 2 runs (16 atoms, 18 k-points, spin-polarised, light settings): 68 to 72 s each on 32 vCPUs.", "The learned potential PET-OMat, finite-difference Hessian to precondition DFT's relaxation, 5 runs (16 atoms): 11 to 14 s each on 4 vCPUs (AMD EPYC), summing to 60 s.", "VASP, PBEsol relaxation, 5 runs (16 atoms): from 2.8 min (8 k-points, 5 steps) to 12 min (64 k-points, 6 steps) on 32 vCPUs (AMD EPYC), summing to 34 min.", "VASP, PBEsol single point with band energies (16 atoms, 24 k-points, bands at 270 k-points): 16 min on 32 vCPUs (AMD EPYC).", "Together these used 28 vCPU-hours."]}}